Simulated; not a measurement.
{"material": "amorphous Ga₀.₆Si₀.₄O₁.₄₆N₀.₁₆ on GaN", "family": "amorphous insulators on GaN and silicon carbide", "design": {"channel": "GaN", "host": "Ga", "guest": "Si", "share": 0.4, "nitrogen": 0.1}, "what": "band alignment of amorphous Ga₀.₆Si₀.₄O₁.₄₆N₀.₁₆ on GaN(0001)", "method": "The line-up is the mean of 10 stacks in r²SCAN, and the insulator's edges are the median of 6 vibrating cells in dielectric-dependent PBE0. All were quenched with the learned potential PET-MAD. The channel's edges are HSE06's, with spin–orbit coupling. The code is our DFT code, but for the channel's lattice and spin–orbit shift and the permittivity, which are VASP's. The interfaces are abrupt, with no interlayer. A stack has a gap if r²SCAN gives it over 0.3 eV at its one k-point. The others are averaged in, and the barriers are unsound if they are the majority. The optical permittivity is from r²SCAN in VASP.", "check_against_measurements": {"summary": "Barriers for holes were compared with 18 photoemission values from three groups, mostly of simple oxides on GaN. A change of insulator within one group's values was 0.63 eV off, against 1.03 eV for predicting no change, but among the metal oxides alone it was hardly better than predicting no change. Barriers for electrons failed the same check (1.6 eV off, no better than no change), and oxynitrides, the interface's own dipole and the other properties are unchecked.", "properties": {"barrier for holes": {"bar": "missed, with an error in a change of 0.63 eV, where 0.5 was allowed and predicting no change gives 1.03", "least_change_taken_as_resolved": "0.65 eV"}}, "failed": {"barrier for electrons": "an error in a change of 1.63 eV, against a bar of 0.50 and 1.60 for predicting no change"}}, "known_limit": "Against 12 measured cases on GaN and SiC, ten of this method's conduction edges were within about 0.8 eV, as often high as low. MgO's was about 3 eV too low, and that of an oxide of Al and Ti 1.5 eV too high. So a change in the barrier for electrons between insulators was no better than predicting none.", "caveats": ["By our own rule, a cell is partly crystallised if its cations' strongest Bragg peak is over half a perfect crystal's. Glassy ones have 0.15 to 0.4 of it, and some lie between.", "The hybrid's gaps of these glasses can miss those of real films by about 2 eV either way. Silica's is 9.9 eV against a measured 8.9 (Afanas'ev and Stesmans, 2000), and MgO's barriers on GaN are 2.3 eV for holes and 0.1 for electrons, against a measured 1.2 and 2.8 (Supardan and colleagues, 2019)."], "against_photoemission": "This very pair wasn't compared. In the check's Ga₂O₃ on GaN, the insulator's conduction edge over the channel's valence edge is 0.38 eV below one group's measured value, and the barrier for holes is within 0.1 eV of one group's measured value. Nitrogen moves the valence edge, and this design may miss by another amount.", "percent_of_stacks_with_a_gap": 90.0, "channel_gap_ev": 3.154, "values": {"electron_barrier_ev": 1.656, "hole_barrier_ev": 0.901, "insulator_gap_ev": 5.711, "density_g_cm3": 3.484, "optical_permittivity": 2.761}, "standard_errors_of_sampling": {"electron_barrier_ev": 0.209, "hole_barrier_ev": 0.164, "insulator_gap_ev": 0.069, "density_g_cm3": 0.033, "optical_permittivity": 0.013}, "partly_crystallised_but_counted_with_the_rest": {"stacks": "0 of 10", "cells_of_the_glass": "0 of 6"}, "definitions": "The barrier for holes is the channel's valence edge less the insulator's, and that for electrons is the insulator's conduction edge less the channel's. By our own rule, the glass's valence edge passes over one filled level for every 20 anions, which in oxides usually puts it 0.2 to 0.7 eV under the highest, and with nitrogen can put it further. Its conduction edge passes over up to as many empty levels that are spread over fewer than ten atoms.", "run_times": ["r²SCAN and HSE06 on the channel's crystal in our DFT code (4 atoms): 11 s on 16 vCPUs (Intel Xeon).", "melt, quench and vibrations of the glass with PET-MAD, 6 runs (118 atoms): 1,770 to 1,941 s each on 4 vCPUs (Intel Xeon).", "r²SCAN relaxation of the glass in our DFT code, 6 runs (118 atoms): 139 to 835 s each on 16 vCPUs (AMD EPYC).", "levels of the glass in our DFT code, once with HSE06 and twice with dielectric-dependent PBE0, 6 runs (118 atoms): 294 to 612 s each on 16 vCPUs (AMD EPYC).", "melt and quench of the insulator on the channel with PET-MAD, 10 runs (307 atoms): 700 to 2,262 s each on 16 vCPUs (AMD EPYC, Intel Xeon).", "r²SCAN relaxation of the stack in our DFT code, 10 runs (397 atoms): 352 to 1,038 s each on 16 vCPUs (AMD EPYC)."]}